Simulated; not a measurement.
{"formula": "C14H10Br2N2", "space_group": "P2_1/c", "property": "Bader charges", "method": {"name": "r²SCAN+rVV10, with Bader's analysis of the density", "program": "our DFT code", "known_error": "In our tests on over 100 crystals, our DFT code's and VASP's mean charges of an element differed by 0.01 e in the median, and by about 0.3 e at most, in perchlorates, where our DFT code's match a calculation with all the electrons."}, "notes": ["Sites are numbered by element in the order of the structure's list, and are given only where an element's atoms differ by 0.05 e or more.", "A Bader charge is not an oxidation state: in a salt it's usually smaller, and in an alloy it also counts how the atoms share the space.", "Our own script averages the atoms' charges, and gives any maximum of the density on a bond between two like atoms of a non-metal or metalloid to those atoms.", "The remaining notes are on the crystal's structure and ground state.", "In a crystal of molecules, the gap in r²SCAN+rVV10 was typically 35 to 45% narrower than by G₀W₀ in our tests."], "values": {"mean_charges_e": {"C": 0.07, "H": 0.08, "N": -0.82, "Br": -0.1}, "charges_of_unlike_sites_e": {"C1": 0.01, "C2": -0.03, "C3": -0.01, "C4": -0.03, "C5": -0.12, "C6": 0.02, "C7": 0.68}, "mean_basin_volumes_Å3": {"C": 10.5, "H": 6.2, "N": 14.7, "Br": 33.6}}, "structure": {"cell": {"a": 6.81, "b": 3.885, "c": 23.131, "beta": 90.05}, "sites": [["C", "4e", -0.0119, 0.0864, 0.3228], ["C", "4e", 0.0496, 0.2318, 0.4387], ["C", "4e", 0.1264, 0.6783, 0.5868], ["C", "4e", 0.1575, 0.7523, 0.645], ["C", "4e", 0.1648, 0.0013, 0.349], ["C", "4e", 0.2004, 0.069, 0.4076], ["C", "4e", 0.3804, 0.529, 0.9368], ["H", "4e", 0.0359, 0.5283, 0.2224], ["H", "4e", 0.0768, 0.2198, 0.9841], ["H", "4e", 0.2389, 0.551, 0.5614], ["H", "4e", 0.2949, 0.6847, 0.6658], ["H", "4e", 0.4879, 0.6856, 0.9138], ["N", "4e", 0.4125, 0.0638, 0.4895], ["Br", "4e", 0.3613, 0.7029, 0.8013]], "relaxed_in": "r²SCAN+rVV10", "starting_structure": "a measured one from the Crystallography Open Database"}, "ground_state": {"method": "r²SCAN+rVV10", "program": "our DFT code", "energy_above_hull_meV_per_atom": 359, "magnetic_order": "none"}, "notes_on_the_results": {"notes": ["The remaining notes are on the crystal's structure and ground state.", "Its volume ends 7% smaller than in the measured structure from which it began. The calculation leaves out thermal and zero-point expansion."]}, "run_times": {"this_property": ["Our DFT code, r²SCAN+rVV10 single point with Bader charges (56 atoms, 60 k-points): 27 s on 16 vCPUs (AMD EPYC)."]}}